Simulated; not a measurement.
{"material": "amorphous SiO₂/largely crystalline HfO₂ with an oxide layer of 50% Ba and 50% V", "family": "dipole layers between amorphous silica and largely crystalline hafnia", "design": {"dopant": "Ba", "codopant": "V", "share": 50}, "added_cations_1e14_per_cm2": {"Ba": 3.63, "V": 3.63}, "method": "Learned potentials made this structure. NEP89 quenched the two films, and PET-MAD relaxed them, and then, with every mass set to 25 u, melted the middle of the stack at 5000 K, held it at 3200 K for 4.5 ps, cooled it to 1400 K in 9 ps and then to 100 K, and relaxed it. r²SCAN at 500 eV (PAW, Γ point, dipole correction) then relaxed it for up to 12 steps, towards 0.12 eV/Å. Atoms tagged 0 stayed where the potentials put them, and those tagged 2 moved as one body. The undoped stacks' and crystalline oxides' values were calculated beforehand in the DFT code, with the same PAW files. A threshold shift is the vacuum step of a blank, which is the same stack with a layer of HfO₂, less this stack's.", "check_against_measurements": "This method missed its check: for six elements, differences between mean shifts were 0.32 V off, where 0.25 was allowed and predicting no change gives 0.44. That supports a large change's direction, and not its size. The other quantities are unchecked. No measured shift was compared for Ba. No measured shift was compared for V.", "limits": "There is no silicon channel, gate metal or fixed charge, and the layer was put at the interface by hand. The potentials have no explicit long-range electrostatics. PET-MAD's energies favour large dipoles more than r²SCAN's do, so it probably exaggerates differences between layers. The slab's free faces can set its gap. The melt's height is fixed by an assumed volume for each oxide, which the added thickness mostly repeats.", "note": "This is one small glass. Its step scatters from glass to glass by 0.6 to 1.2 V, depending on the layer, so only the mean of many is a prediction. A state's shares are as the DFT code divides it among the atoms, and another division would give other shares.", "zero_of_the_shifts": "The blank only adds HfO₂ to HfO₂, which should shift nothing, yet its vacuum step lies 0.26 ± 0.05 V from that of the stack with no layer, for an unknown cause. So the zero of these shifts is unsure by about that much, and those from the blank were mostly more negative than the measured ones.", "threshold_shift_of_all_cells_V": {"mean": -0.621, "standard_error": 0.083, "cells": 127, "mean_from_the_stack_with_no_layer": -0.362}, "r2SCAN": {"vacuum_step_hafnia_less_silica_eV": -1.51, "slab_gap_eV": 2.011, "highest_filled_state_shares": {"O": 0.95, "Si": 0.03, "Hf": 0.0, "V": 0.0, "Ba": 0.02}, "lowest_empty_state_shares": {"O": 0.24, "Si": 0.0, "Hf": 0.04, "V": 0.72, "Ba": 0.0}, "threshold_shift_V": -0.108, "largest_force_left_eV_per_angstrom": 0.076, "dopants": {"Ba": {"effective_coordination_number": 5.63, "oxygen_bond_angstrom": 2.717, "share_of_its_oxygens_on_Si": 0.65, "share_of_its_oxygens_on_Hf": 0.52}, "V": {"effective_coordination_number": 3.98, "oxygen_bond_angstrom": 1.729, "share_of_its_oxygens_on_Si": 0.18, "share_of_its_oxygens_on_Hf": 0.65}}, "Si_O_Si_bridges": 42, "oxygens_on_one_Si": 13, "O_O_bonds": 0}, "structure_from_the_learned_potentials": {"cell_angstrom": [10.5, 10.5, 30.0], "elements": "O O O O Si O Si O O O O O Si O O Si Si Si O Si Si O O O Si O Si O O Si O O O Si O O O O O Si Si O O Si O O O O O Si Si O O O O O O Si Si O Si O O O Si Si O O Si O O Si O O Hf Hf O O O O O O O O O Hf Hf O Hf O Hf Hf Hf Hf O O Hf O Hf O O O O O O O O Hf Hf O Hf Hf Hf O O O Hf O O O O O O Hf O Hf O O O O O O Hf Hf O O O Hf O O O O Hf Hf V O V Ba O O Ba O O O O O O V O Ba O Ba O V O O", "tags": "1011000011011110101110010000111011011111000100010111010000001110010100101121121211222112121112222122121112122222112222212112111112122121111222121111111111111111111111", "positions_angstrom": [[0.865, 8.855, 13.006], [8.443, 6.073, 7.939], [6.65, 0.996, 11.984], [4.482, 7.084, 12.687], [9.724, 2.888, 8.42], [2.887, 0.908, 8.124], [4.263, 3.494, 7.092], [10.034, 6.24, 5.929], [0.69, 9.027, 10.348], [10.043, 0.454, 11.726], [4.219, 4.968, 6.425], [9.221, 6.445, 10.464], [3.58, 1.742, 9.358], [0.504, 5.679, 16.853], [1.594, 6.983, 14.684], [7.697, 0.242, 5.95], [2.048, 2.461, 12.042], [8.454, 5.959, 6.305], [5.182, 9.398, 11.925], [0.247, 7.576, 13.929], [2.214, 0.111, 17.03], [3.634, 6.554, 8.287], [2.22, 6.694, 6.123], [8.547, 2.784, 11.953], [1.938, 1.7, 7.038], [7.77, 4.581, 5.715], [6.352, 8.117, 6.209], [4.83, 7.526, 6.065], [6.129, 3.549, 12.199], [5.824, 0.059, 10.962], [7.592, 4.468, 10.045], [3.028, 2.708, 6.336], [8.918, 8.814, 9.049], [8.787, 5.39, 9.352], [8.655, 2.882, 7.232], [9.389, 1.902, 9.665], [3.13, 9.291, 17.303], [7.283, 2.633, 17.225], [2.592, 1.99, 10.589], [9.754, 1.966, 11.249], [7.491, 9.409, 8.593], [9.236, 10.458, 5.506], [0.541, 7.594, 8.024], [6.135, 2.106, 13.039], [6.641, 9.567, 5.477], [3.904, 3.24, 8.684], [10.012, 4.357, 9.055], [6.807, 9.834, 9.959], [6.643, 8.289, 7.792], [10.377, 9.38, 11.766], [7.593, 4.061, 11.63], [7.016, 7.319, 11.829], [7.672, 0.173, 7.584], [6.305, 8.271, 14.2], [0.144, 10.117, 7.791], [0.609, 8.67, 5.622], [5.844, 3.1, 6.921], [0.024, 8.908, 8.872], [0.727, 7.261, 6.423], [7.322, 1.73, 5.398], [8.667, 6.858, 11.968], [0.927, 10.006, 16.24], [9.051, 8.526, 11.967], [1.306, 0.767, 5.866], [0.179, 10.134, 6.161], [5.806, 8.006, 12.624], [0.671, 2.4, 7.839], [8.049, 5.294, 12.547], [3.73, 6.478, 6.69], [7.495, 7.1, 5.663], [4.809, 0.914, 10.022], [7.357, 3.101, 6.304], [4.918, 8.934, 20.899], [9.442, 0.422, 14.458], [7.267, 7.22, 24.174], [0.549, 3.626, 20.374], [8.564, 9.641, 16.723], [8.415, 1.97, 24.602], [7.235, 5.425, 20.248], [8.741, 3.721, 22.789], [7.254, 2.148, 20.179], [10.131, 9.055, 21.092], [3.164, 5.466, 24.6], [0.767, 3.717, 22.596], [0.728, 8.969, 24.555], [0.674, 0.26, 20.43], [3.131, 2.564, 14.581], [8.416, 8.968, 24.602], [6.153, 3.785, 20.488], [6.016, 3.722, 22.59], [3.621, 8.788, 19.204], [3.407, 2.1, 19.446], [0.583, 7.417, 20.392], [7.267, 3.72, 24.176], [3.17, 8.973, 24.599], [5.974, 8.971, 24.544], [4.606, 8.972, 23.069], [10.429, 5.528, 20.878], [9.858, 8.97, 23.08], [3.17, 1.97, 24.598], [9.718, 7.906, 18.898], [3.486, 3.72, 22.781], [5.775, 0.617, 16.129], [9.675, 1.712, 16.754], [9.786, 0.081, 18.958], [3.491, 7.221, 22.789], [9.824, 3.429, 18.851], [4.606, 1.972, 23.069], [7.27, 0.219, 24.176], [0.726, 1.972, 24.557], [9.858, 1.971, 23.081], [2.02, 3.719, 24.179], [6.108, 0.247, 20.359], [3.273, 5.788, 16.935], [8.739, 7.223, 22.784], [5.97, 5.471, 24.546], [2.02, 7.22, 24.18], [6.017, 7.219, 22.588], [0.769, 7.223, 22.595], [4.695, 5.469, 20.908], [3.49, 0.223, 22.782], [2.274, 3.982, 19.308], [7.023, 2.462, 14.39], [2.025, 0.22, 24.181], [4.823, 1.993, 20.969], [6.224, 7.1, 20.477], [9.941, 1.924, 20.94], [4.469, 0.267, 19.168], [2.878, 1.093, 15.912], [0.722, 5.474, 24.548], [7.562, 6.037, 15.617], [8.412, 5.473, 24.599], [4.604, 5.47, 23.071], [3.658, 5.456, 18.981], [5.974, 1.973, 24.543], [4.81, 3.669, 18.942], [1.985, 9.212, 20.228], [8.698, 1.79, 18.71], [4.913, 7.172, 18.91], [8.743, 0.22, 22.79], [0.768, 0.219, 22.6], [6.018, 0.219, 22.59], [7.743, 7.942, 15.665], [9.854, 5.473, 23.075], [1.843, 5.668, 15.965], [2.346, 6.894, 19.493], [9.78, 0.181, 16.0], [2.982, 6.026, 10.451], [4.746, 3.214, 15.775], [1.973, 1.91, 20.757], [9.244, 4.012, 15.535], [2.892, 3.673, 12.71], [1.874, 4.094, 15.239], [7.348, 7.907, 17.744], [7.306, 0.103, 18.761], [0.522, 2.884, 11.665], [4.687, 1.669, 13.547], [6.168, 2.156, 16.01], [7.453, 8.718, 20.254], [3.294, 9.524, 14.136], [1.96, 0.948, 18.4], [5.523, 5.354, 14.354], [2.074, 1.348, 13.234], [8.349, 8.955, 18.662], [10.081, 6.501, 12.925], [9.597, 8.018, 14.951]]}, "structure_after_r2SCAN": {"cell_angstrom": [10.5, 10.5, 30.0], "elements": "O O O O Si O Si O O O O O Si O O Si Si Si O Si Si O O O Si O Si O O Si O O O Si O O O O O Si Si O O Si O O O O O Si Si O O O O O O Si Si O Si O O O Si Si O O Si O O Si O O Hf Hf O O O O O O O O O Hf Hf O Hf O Hf Hf Hf Hf O O Hf O Hf O O O O O O O O Hf Hf O Hf Hf Hf O O O Hf O O O O O O Hf O Hf O O O O O O Hf Hf O O O Hf O O O O Hf Hf V O V Ba O O Ba O O O O O O V O Ba O Ba O V O O", "tags": "1011000011011110101110010000111011011111000100010111010000001110010100101121121211222112121112222122121112122222112222212112111112122121111222121111111111111111111111", "positions_angstrom": [[0.61, 9.039, 12.995], [8.443, 6.073, 7.939], [6.474, 1.014, 12.052], [4.274, 7.129, 12.52], [9.724, 2.888, 8.42], [2.887, 0.908, 8.124], [4.263, 3.494, 7.092], [10.034, 6.24, 5.929], [0.643, 9.092, 10.352], [9.87, 0.518, 11.661], [4.219, 4.968, 6.425], [9.14, 6.43, 10.496], [3.556, 1.762, 9.338], [0.314, 5.995, 16.793], [1.319, 7.302, 14.642], [7.697, 0.242, 5.95], [1.856, 2.574, 11.874], [8.454, 5.959, 6.305], [4.993, 9.454, 11.76], [-0.071, 7.845, 13.94], [1.673, 0.496, 16.786], [3.634, 6.554, 8.287], [2.22, 6.694, 6.123], [8.378, 2.808, 11.88], [1.938, 1.7, 7.038], [7.77, 4.581, 5.715], [6.352, 8.117, 6.209], [4.83, 7.526, 6.065], [5.938, 3.594, 11.983], [5.774, 0.109, 10.912], [7.52, 4.491, 9.954], [3.028, 2.708, 6.336], [8.914, 8.798, 9.031], [8.77, 5.385, 9.346], [8.655, 2.882, 7.232], [9.241, 1.895, 9.59], [2.553, 9.648, 17.03], [6.736, 3.044, 17.14], [2.529, 1.976, 10.538], [9.579, 2.008, 11.167], [7.491, 9.409, 8.593], [9.236, 10.458, 5.506], [0.541, 7.594, 8.024], [5.883, 2.23, 12.941], [6.641, 9.567, 5.477], [3.904, 3.24, 8.684], [10.012, 4.357, 9.055], [6.819, 9.889, 9.961], [6.643, 8.289, 7.792], [10.205, 9.458, 11.683], [7.447, 4.086, 11.534], [6.858, 7.385, 11.914], [7.672, 0.173, 7.584], [5.904, 8.484, 14.112], [0.144, 10.117, 7.791], [0.609, 8.67, 5.622], [5.844, 3.1, 6.921], [0.024, 8.908, 8.872], [0.727, 7.261, 6.423], [7.322, 1.73, 5.398], [8.498, 6.903, 11.955], [0.409, 10.466, 15.931], [8.9, 8.569, 11.818], [1.306, 0.767, 5.866], [0.179, 10.134, 6.161], [5.556, 8.101, 12.526], [0.671, 2.4, 7.839], [7.866, 5.312, 12.474], [3.73, 6.478, 6.69], [7.495, 7.1, 5.663], [4.82, 0.994, 9.96], [7.357, 3.101, 6.304], [4.324, 9.378, 20.588], [8.842, 0.683, 14.211], [6.65, 7.675, 23.843], [-0.023, 4.084, 20.026], [8.025, 9.973, 16.524], [7.798, 2.426, 24.271], [6.645, 5.852, 19.912], [8.124, 4.177, 22.458], [6.672, 2.558, 19.964], [9.544, 9.495, 20.766], [2.548, 5.922, 24.269], [0.15, 4.173, 22.266], [0.111, 9.425, 24.224], [0.131, 0.678, 20.12], [2.806, 2.869, 14.404], [7.799, 9.424, 24.272], [5.576, 4.21, 20.17], [5.399, 4.178, 22.259], [3.038, 9.19, 18.933], [2.82, 2.532, 19.147], [0.016, 7.854, 20.077], [6.65, 4.175, 23.845], [2.554, 9.429, 24.268], [5.358, 9.427, 24.213], [3.99, 9.428, 22.738], [9.846, 5.965, 20.542], [9.242, 9.426, 22.749], [2.553, 2.426, 24.267], [9.16, 8.31, 18.6], [2.87, 4.175, 22.45], [5.338, 0.92, 16.023], [9.027, 2.027, 16.507], [9.24, 0.468, 18.675], [2.874, 7.676, 22.458], [9.309, 3.865, 18.456], [3.989, 2.427, 22.738], [6.653, 0.674, 23.845], [0.109, 2.427, 24.226], [9.241, 2.426, 22.75], [1.403, 4.174, 23.848], [5.51, 0.682, 20.059], [3.057, 6.088, 16.652], [8.123, 7.679, 22.453], [5.353, 5.926, 24.215], [1.403, 7.675, 23.849], [5.4, 7.674, 22.257], [0.152, 7.678, 22.264], [4.121, 5.909, 20.594], [2.873, 0.678, 22.451], [1.708, 4.415, 18.998], [6.701, 2.721, 14.298], [1.408, 0.675, 23.85], [4.216, 2.436, 20.652], [5.665, 7.539, 20.155], [9.332, 2.367, 20.552], [3.895, 0.699, 18.854], [2.469, 1.483, 15.781], [0.106, 5.93, 24.217], [7.26, 6.324, 15.538], [7.796, 5.928, 24.268], [3.987, 5.925, 22.74], [3.116, 5.877, 18.723], [5.357, 2.428, 24.212], [4.236, 4.081, 18.644], [1.415, 9.612, 19.984], [8.175, 2.191, 18.556], [4.344, 7.615, 18.622], [8.126, 0.675, 22.459], [0.152, 0.674, 22.269], [5.401, 0.675, 22.258], [7.358, 8.223, 15.538], [9.237, 5.929, 22.744], [1.579, 5.946, 15.796], [1.778, 7.325, 19.159], [9.218, 0.515, 15.751], [2.987, 5.958, 10.458], [4.375, 3.519, 15.579], [1.382, 2.369, 20.459], [8.981, 4.434, 15.637], [2.638, 3.858, 12.491], [1.523, 4.387, 15.03], [6.768, 8.282, 17.563], [6.769, 0.527, 18.506], [0.354, 2.964, 11.428], [4.402, 1.875, 13.425], [5.77, 2.453, 15.867], [6.878, 9.172, 20.024], [3.104, 9.816, 14.09], [1.367, 1.302, 18.163], [5.389, 5.491, 14.177], [1.813, 1.545, 13.129], [7.784, 9.374, 18.432], [9.77, 6.644, 13.071], [9.268, 8.342, 14.921]]}, "run_times": ["melt and quench of 2 cells with the learned potential PET-MAD, 64 runs (166 atoms): 2,913 to 5,235 s each on 4 vCPUs (AMD EPYC, Intel Xeon).", "r²SCAN relaxation, 128 runs (166 atoms): 122 to 1,188 s each on 16 vCPUs (AMD EPYC, Intel Xeon).", "HSE06 single point, 4 runs (166 atoms): 581 to 1,053 s each on 16 vCPUs (AMD EPYC)."]}